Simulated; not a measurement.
{"formula": "BaAg2Sn2", "space_group": "I4/mmm", "property": "dilute substitutional solute", "of": {"solute": "Mn"}, "method": {"name": "r²SCAN supercell, relaxed in a fixed cell and corrected for its strain", "program": "dft", "known_error": "In pure non-magnetic metals, plain r²SCAN missed 22 measured heats of solution by 0.13 eV on average and up to 0.5, 32 changes of volume by 0.6 Å³ and up to 3.8, with transition metals' the worst, and 18 bindings with a vacancy by 0.07 eV and up to 0.2, and all three heats at saturation were 0.3 to 0.7 eV too high; no compound was checked."}, "notes": ["One atom of Mn took the place of one of Ag or Sn or Ba in a supercell of 50 atoms that repeats every 10.8 Å, and the atoms were relaxed in the fixed cell. Each of three unlike sites was calculated.", "The values leave out spin–orbit coupling."], "caution": "Some of these results are doubtful; see the notes after them.", "structure": {"cell": {"a": 4.85, "c": 11.504}, "sites": [["Ba", "2a", 0, 0, 0], ["Ag", "4d", 0, 0.5, 0.25], ["Sn", "4e", 0, 0, 0.3746]], "relaxed_in": "r²SCAN", "starting_structure": "a measured one from the Crystallography Open Database"}, "values": {"replaces": "Ag", "heat_of_solution_from_its_element_eV": 0.12, "chemical_potential_of_the_replaced_atom_for_that_heat_from_its_element_eV": -0.04, "heat_of_solution_at_saturation_eV": 0.16, "change_of_volume_Å3_per_solute_atom": -0.3, "solute_moment_μB": 4.2}, "ground_state": {"method": "r²SCAN", "program": "dft", "energy_above_hull_meV_per_atom": 0, "magnetic_order": "none"}, "notes_on_the_results": {"notes": ["Its heat of solution on Ag is 0.12 eV, counted from antiferromagnetic δ-Mn (space group Im-3m, lower in r²SCAN than its usual form). That is for the growth of the host that favours the solute most, with a chemical potential, counted from the element at 0 K, of −0.04 eV for Ag, in equilibrium with solid BaSn₂ from the Materials Project. The heat would be 1.06 eV on Sn and 1.92 eV on Ba, in the growth that favours each. So those differences needn't be site preferences. The Mn prefers the site of Ag to that of Sn by 1.20 eV where the host is grown poorest in Ag or Ba, and the site of Ag to that of Sn by 0.91 eV where it is poorest in Sn. At saturation the heat on Ag is 0.16 eV, with chemical potentials, counted from the elements at 0 K, of −0.04 eV for Mn and −0.03 eV for Ag, in equilibrium with solid BaMn₂Sn₂ from the Materials Project. The higher the heat at saturation, the less dissolves.", "With the Mn on Ag, relaxing moves the nearest atoms: 4 Sn by 0.01 Å inwards on average. The Mn stays on the site, and as nearest neighbours has 4 Sn at 2.80 Å. By the cell's stress and the host's bulk modulus, each atom of Mn would shrink the crystal by 0.3 Å³, or 1% of a mean atom's volume. The Mn has a moment of 4.20 μB. A real solute's may fluctuate or be screened, which this calculation can't show, and its size and heat depend on it. The cell has a net moment of 4.13 μB, along the solute's.", "On Sn the Mn would change the volume by −4.7 Å³, has a moment of 4.35 μB, and has 4 Ag at 2.72 Å and 1 Sn at 2.77 Å. On Ba it would change the volume by −7.8 Å³, ends 1.36 Å off the site, has a moment of 4.47 μB, and has 2 Ag at 2.97 to 3.00 Å and 4 Sn at 2.98 to 3.04 Å.", "No site between the atoms was calculated. Each cell was relaxed again after the Mn had been pushed 0.3 Å off its place, so that no symmetry could hold it. That lowered the cell's energy by 0.36 eV for the lone Mn on Ba, and the results above are for that form. A lower form may still have been missed. Zero-point motion and the entropy of vibrations are left out.", "The remaining notes are on the crystal's structure and ground state.", "Learned potentials relaxed some other structures of this formula and put them higher, and DFT didn't calculate them, so one may still be lower."]}, "run_times": {"this_property": ["Choice of a supercell: 2 s on 16 vCPUs (AMD EPYC).", "r²SCAN single point, 14 runs: from 26 s (5 atoms, 1,200 k-points) to 12 min (50 atoms, 120 k-points, spin-polarised) on 16 vCPUs, summing to 60 min.", "r²SCAN relaxation in a fixed cell, 13 runs (50 atoms, 12 k-points): from 35 s (5 steps) to 3.4 min (spin-polarised, 8 steps) on 16 vCPUs, summing to 22 min.", "Together these used 22 vCPU-hours.", "Its runs, timed or not, include those on the perfect crystal, but not any shared ones behind its elements' energies and its competing phases."]}}